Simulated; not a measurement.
{"formula": "BaMnO3", "space_group": "R-3m", "property": "phonon spectrum", "method": {"name": "harmonic phonons by finite displacements in r²SCAN+U", "program": "The DFT code for the forces and phonopy 4.13 for the interpolation, with our own scripts for the force constants and sums", "known_error": "In our tests of r²SCAN on magnetic insulators, mostly with a U, the highest optical frequency at Γ, without any longitudinal shift, was typically 1% from the measured one and at worst 35% (17 crystals), and the entropy, which lacks the spins' part, up to 22% too low (4)."}, "notes": ["The force constants are from frozen waves at 4 distinct wavevectors, on a superlattice that is at least 11 Å across.", "The LO–TO splitting is from Born charges and ε∞ found by perturbation theory with PBEsol+U, on the crystal as relaxed in PBEsol+U, with a U of 3.9 eV on Mn, so the longitudinal modes and the highest frequency are less sure than the rest.", "The optical frequencies at Γ are without the shift of the longitudinal modes.", "The sums over the modes are given whether or not the crystal survives to each temperature, and leave out anharmonicity, thermal expansion and the spins' part.", "An instability between the calculated wavevectors could be missed, as could a weak one to a uniform strain.", "The Debye temperature is that of a Debye spectrum with the same mean frequency, and can lie far from the usual one, which rests on the sound waves.", "The dispersion's lines are in the reciprocal axes of the conventional cell, and run from Γ up to the wave that doubles the primitive cell. A point with * is interpolated, which is least sure for the lowest branches, and can make a real mode imaginary. At ζ = 0 the longitudinal modes have their shift for that direction.", "Wavevectors q are in the reciprocal axes of the conventional cell.", "The remaining notes are on the crystal's structure and ground state.", "In our tests on oxides, the gap in r²SCAN with a U missed measured ones by 0.5 eV on average, and was about as often too wide as too narrow.", "r²SCAN+U can choose the wrong magnetic order, or give one to a crystal that really has none."], "structure": {"cell": {"a": 5.673, "c": 20.963}, "sites": [["Ba", "3a", 0, 0, 0], ["Ba", "6c", 0, 0, 0.2193], ["Mn", "3b", 0, 0, 0.5], ["Mn", "6c", 0, 0, 0.3813], ["O", "9e", 0.5, 0, 0], ["O", "18h", 0.1469, 0.8531, 0.5585]], "relaxed_in": "r²SCAN+U (U = 1.7 eV on Mn)", "starting_structure": "a calculated one from the Materials Project"}, "values": {"has_imaginary_modes": false, "highest_frequency_cm-1": 726, "optical_frequencies_at_gamma_cm-1": [88, 100, 103, 103, 110, 114, 114, 153, 153, 160, 160, 195, 224, 259, 259, 263, 263, 298, 332, 332, 345, 355, 382, 420, 420, 427, 427, 433, 433, 435, 435, 441, 517, 517, 548, 548, 572, 572, 586, 631, 660, 704], "highest_longitudinal_frequency_at_gamma_cm-1": 717, "frequencies_at_zone_boundary_cm-1": {"q = (0, 0, 3/2)": [47, 47, 75, 75, 80, 93, 97, 123, 123, 148, 148, 162, 180, 180, 203, 232, 232, 243, 267, 280, 313, 313, 341, 341, 380, 380, 387, 422, 422, 437, 437, 440, 440, 448, 510, 510, 549, 549, 580, 580, 586, 603, 648, 672, 726], "q = (0, 1/2, 1)": [71, 84, 86, 93, 100, 104, 107, 123, 124, 149, 155, 185, 196, 213, 231, 236, 247, 247, 259, 295, 302, 321, 340, 352, 378, 380, 407, 424, 426, 426, 436, 437, 452, 466, 468, 510, 529, 548, 578, 583, 599, 621, 629, 653, 693], "q = (1/2, 0, 1/2)": [72, 77, 83, 92, 94, 106, 107, 116, 125, 145, 160, 170, 196, 213, 238, 247, 252, 254, 263, 267, 324, 327, 331, 348, 348, 403, 414, 421, 421, 432, 432, 435, 448, 465, 468, 517, 518, 546, 568, 572, 607, 612, 636, 672, 685]}, "dispersion_cm-1": {"(ζ, 0, 0)": {"ζ = 0": [0, 0, 0, 88, 100, 103, 103, 110, 114, 114, 153, 159, 160, 189, 195, 224, 259, 259, 263, 285, 298, 332, 343, 345, 355, 382, 420, 420, 427, 428, 433, 435, 435, 441, 444, 517, 548, 548, 549, 572, 586, 631, 660, 662, 704], "ζ = 3/4*": [68, 70, 82, 87, 90, 106, 113, 114, 116, 154, 155, 171, 174, 189, 193, 241, 242, 266, 283, 286, 296, 304, 342, 350, 373, 396, 401, 424, 427, 431, 434, 438, 449, 453, 473, 513, 539, 548, 560, 577, 608, 620, 645, 659, 701], "ζ = 3/2": [71, 84, 86, 93, 100, 104, 107, 123, 124, 149, 155, 185, 196, 213, 231, 236, 247, 247, 259, 295, 302, 321, 340, 352, 378, 380, 407, 424, 426, 426, 436, 437, 452, 466, 468, 510, 529, 548, 578, 583, 599, 621, 629, 653, 693]}, "(ζ, ζ, 0)": {"ζ = 0": [0, 0, 0, 88, 100, 103, 103, 110, 114, 114, 153, 159, 160, 189, 195, 224, 259, 259, 263, 285, 298, 332, 343, 345, 355, 382, 420, 420, 427, 428, 433, 435, 435, 441, 444, 517, 548, 548, 549, 572, 586, 631, 660, 662, 704], "ζ = 1/3*": [72, 80, 84, 89, 104, 108, 111, 116, 134, 139, 179, 181, 199, 211, 213, 242, 247, 264, 266, 285, 305, 330, 335, 352, 364, 389, 410, 419, 424, 436, 438, 441, 442, 463, 470, 513, 520, 549, 553, 601, 604, 617, 626, 666, 681], "ζ = 1/2": [71, 84, 86, 93, 100, 104, 107, 123, 124, 149, 155, 185, 196, 213, 231, 236, 247, 247, 259, 295, 302, 321, 340, 352, 378, 380, 407, 424, 426, 426, 436, 437, 452, 466, 468, 510, 529, 548, 578, 583, 599, 621, 629, 653, 693]}, "(0, 0, ζ)": {"ζ = 0": [0, 0, 0, 91, 100, 103, 103, 114, 114, 127, 153, 153, 160, 160, 195, 224, 259, 259, 263, 263, 298, 332, 332, 355, 366, 420, 420, 427, 427, 428, 433, 433, 435, 435, 517, 517, 548, 548, 572, 572, 585, 586, 657, 660, 717], "ζ = 3/4*": [32, 32, 66, 88, 88, 93, 97, 121, 121, 150, 150, 150, 169, 169, 175, 242, 242, 246, 290, 290, 292, 300, 337, 337, 386, 401, 401, 425, 425, 436, 436, 438, 438, 438, 513, 513, 549, 549, 576, 576, 584, 596, 653, 665, 722], "ζ = 3/2": [47, 47, 75, 75, 80, 93, 97, 123, 123, 148, 148, 162, 180, 180, 203, 232, 232, 243, 267, 280, 313, 313, 341, 341, 380, 380, 387, 422, 422, 437, 437, 440, 440, 448, 510, 510, 549, 549, 580, 580, 586, 603, 648, 672, 726]}}, "density_of_states": {"bin_width_cm-1": 40, "percent_of_modes": [0, 4, 14, 5, 7, 4, 8, 5, 6, 4, 14, 6, 3, 6, 4, 5, 3, 2, 0]}, "mean_frequency_cm-1": 337, "mean_frequency_by_element_cm-1": {"Ba": 105, "Mn": 332, "O": 417}, "debye_temperature_of_the_mean_frequency_K": 647, "widest_gap_cm-1": 0, "zero_point_energy_meV_per_atom": 62.8, "vibrational_free_energy_meV_per_atom": {"50 K": 63, "100 K": 61, "200 K": 51, "298 K": 33, "600 K": -58, "1000 K": -234}, "vibrational_entropy_J_per_K_mol_atoms": {"50 K": 1.6, "100 K": 5.5, "200 K": 13.7, "298 K": 20.7, "600 K": 35.9, "1000 K": 48.1}, "isochoric_heat_capacity_J_per_K_mol_atoms": {"50 K": 3.5, "100 K": 8.3, "200 K": 15.6, "298 K": 19.5, "600 K": 23.3, "1000 K": 24.3}, "isochoric_specific_heat_at_298_K_J_per_g_K": 0.406, "mean_on_site_force_constant_N_per_m": {"Ba": 102, "Mn": 430, "O": 186}, "rms_displacement_along_one_axis_at_298_K_Å": {"Ba": 0.08, "Mn": 0.059, "O": 0.079}, "rms_displacement_along_one_axis_at_0_K_Å": {"Ba": 0.036, "Mn": 0.035, "O": 0.056}, "rms_displacement_by_axis_at_298_K_Å": {"Ba": {"c": 0.091, "perpendicular to c": 0.074}, "Mn": {"c": 0.056, "perpendicular to c": 0.06}, "O": {"c": 0.079, "perpendicular to c": 0.08}}}, "measured": ["Measured on BaMnO3 (15R hexagonal perovskite, R-3m): Debye temperature 358 K (ceramic, calorimetric, relaxation calorimetry).", "Measured on BaMnO3 (P63/mmc): highest zone-centre phonon 660 cm⁻¹ (300 K, Raman scattering).", "Measured on BaMnO3 (P63/mmc): highest zone-centre phonon 653 cm⁻¹ (295 K, far-infrared ellipsometry)."], "ground_state": {"method": "r²SCAN+U", "program": "dft", "energy_above_hull_meV_per_atom": 0, "magnetic_order": "antiferromagnetic"}, "notes_on_the_results": {"notes": ["The zone's boundary is listed only where a wave doubles the cell. The softest mode there has 51% of its kinetic energy on Ba, 28% on O and 21% on Mn, and moves the atoms mostly perpendicular to c. O moves furthest.", "The spectrum has no gap wider than 6 cm⁻¹.", "The forces are those of its calculated antiferromagnetic order at 0 K."]}, "run_times": {"this_property": ["r²SCAN+U single point, 53 runs (spin-polarised): from 14 s (30 atoms, 100 k-points) to 1.8 min (60 atoms, 50 k-points) on 16 vCPUs (AMD EPYC), summing to 59 min.", "PBEsol+U single point, 2 runs (30 atoms, spin-polarised): 14 s (32 k-points) and 38 s (98 k-points) on 4 vCPUs.", "PBEsol+U relaxation (30 atoms, 32 k-points, spin-polarised, 7 steps): 36 s on 4 vCPUs (Intel Xeon 6975P-C).", "PBEsol+U single point with band energies, 2 runs (30 atoms, 98 k-points, spin-polarised): 37 s (bands at 40 k-points) and 38 s (bands at 14 k-points) on 4 vCPUs (Intel Xeon 6975P-C).", "PBEsol+U DFPT permittivity and Born charges with their ground state (30 atoms, 49 k-points, 160-point k-mesh for the field's response in a reduced basis, spin-polarised): 6.5 min on one H100 GPU.", "phonopy, phonon spectrum and thermal properties from given force constants (15 atoms): 8 s on 4 vCPUs (AMD EPYC).", "phonopy, phonon density of states from given force constants (15 atoms): 4 s on 4 vCPUs (AMD EPYC).", "phonopy, phonon dispersion from given force constants (15 atoms): 2 s on 4 vCPUs (AMD EPYC).", "Together these used 16 vCPU-hours and 6.5 min of an H100."]}}